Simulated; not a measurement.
{"formula": "K2PaSbO6", "space_group": "P4/mmm", "property": "electric field gradients and quadrupole couplings", "method": {"name": "r²SCAN", "program": "dft", "known_error": "In our tests on 74 crystals, 83 quadrupole couplings of various elements lay typically 10% from the measured ones, and within 25% four times in five, though small ones can be far off."}, "notes": ["The gradients are for atoms at rest. Vzz is the tensor's principal value of largest size. A coupling is the size of eQVzz/h, for the isotope's tabulated quadrupole moment Q (Stone, IAEA, INDC(NDS)-0833, 2021). A site's number counts its element's sites in the structure's order. The gradients are calculated with harder PAW data than usual, which can change the gradients at elements other than Pa by about a tenth.", "Spin–orbit coupling is left out, which can move the gradients at and beside Pa and Sb. In our tests it moved some heavy elements' by next to nothing, and Bi's in Bi₂Se₃ by over half.", "The remaining notes are on the crystal's structure and ground state.", "Few compounds of Pa have been made, so a missing competing phase is likelier than usual.", "Where empty 5f levels set the gap, that in r²SCAN can be far narrower than a hybrid functional's, and we haven't tested it against measurement."], "caution": "The crystal's structure or ground state is in some doubt; see the notes after the results.", "values": {"sites": {"K": {"Vzz_1e21_V_per_m2": -1.43, "asymmetry": 0.77, "isotope": "39K", "quadrupole_coupling_size_MHz": 2.08, "highest_NQR_line_MHz": 1.14}, "Pa": {"Vzz_1e21_V_per_m2": -15.0, "asymmetry": 0.0, "Vzz_axis": "along c (towards a neighbouring O)"}, "Sb": {"Vzz_1e21_V_per_m2": 14.4, "asymmetry": 0.0, "isotope": "121Sb", "quadrupole_coupling_size_MHz": 189, "highest_NQR_line_MHz": 56.8}, "O1": {"Vzz_1e21_V_per_m2": -0.005, "asymmetry": 0.0, "isotope": "17O", "quadrupole_coupling_size_MHz": 0.0032, "highest_NQR_line_MHz": 0.001}, "O2": {"Vzz_1e21_V_per_m2": 15.8, "asymmetry": 0.0, "isotope": "17O", "quadrupole_coupling_size_MHz": 9.76, "highest_NQR_line_MHz": 2.93}, "O3": {"Vzz_1e21_V_per_m2": 8.68, "asymmetry": 0.04, "isotope": "17O", "quadrupole_coupling_size_MHz": 5.37, "highest_NQR_line_MHz": 1.61}}}, "structure": {"cell": {"a": 5.878, "c": 4.198}, "sites": [["K", "2e", 0, 0.5, 0.5], ["Pa", "1a", 0, 0, 0], ["Sb", "1c", 0.5, 0.5, 0], ["O", "1b", 0, 0, 0.5], ["O", "1d", 0.5, 0.5, 0.5], ["O", "4j", 0.2615, 0.2615, 0]], "relaxed_in": "r²SCAN", "starting_structure": "a calculated one from the Alexandria database"}, "ground_state": {"method": "r²SCAN", "program": "dft", "energy_above_hull_meV_per_atom": 49, "magnetic_order": "none"}, "notes_on_the_results": {"notes": ["The remaining notes are on the crystal's structure and ground state.", "The crystal lies 49 meV per atom above another structure of this formula, one from our own calculations in space group Fm-3m."]}, "run_times": {"this_property": ["r²SCAN single point with electric field gradients (10 atoms, 250 k-points, 800 eV cutoff): 36 s on 4 vCPUs (Intel Xeon)."]}}